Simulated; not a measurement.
{"formula": "HfPdSn", "space_group": "F-43m", "property": "large polarons", "method": {"name": "r²SCAN, by Fröhlich's model and Feynman's solution of it, from the band masses, the Born charges and the vibrations at Γ", "program": "dft", "known_error": "In our tests on six simple semiconductors and halides, the electrons' coupling lay within 20% of the value that follows from measurements in five (listed by Devreese, arXiv:cond-mat/0004497) and was half of it in CuCl (whose measured phonon we took from memory), and holes, edges of d or f bands and compounds of Pb, Bi or Po weren't tested."}, "notes": ["Spin–orbit coupling is left out. Where an edge is made of the levels of Hf or Sn, other than s levels, it can change that carrier's mass severalfold, and the other values change with the mass.", "Masses are in electron masses, at the polar phonons' energy from each band edge, and α is the Fröhlich coupling. The model leaves out short-range forces, which can trap a carrier whatever its α.", "The remaining notes are on the crystal's structure and ground state.", "In an intermetallic compound, boride, carbide or silicide of a transition metal, the gap in r²SCAN can be too wide as well as too narrow."], "caution": "Some of these results are doubtful; see the notes after them.", "structure": {"cell": {"a": 6.323}, "sites": [["Hf", "4a", 0, 0, 0], ["Pd", "4c", 0.25, 0.25, 0.25], ["Sn", "4b", 0.5, 0.5, 0.5]], "relaxed_in": "r²SCAN", "starting_structure": "a measured one from the Crystallography Open Database"}, "values": {"electron_frohlich_coupling": 0.202, "electron_polaron_binding_meV": 5.0, "electron_polaron_mass_m_e": 0.55, "hole_frohlich_coupling": 0.235, "hole_polaron_binding_meV": 5.8, "hole_polaron_mass_m_e": 0.66, "mean_longitudinal_polar_phonon_meV": 24}, "ground_state": {"method": "r²SCAN", "program": "dft", "energy_above_hull_meV_per_atom": 0, "magnetic_order": "none"}, "notes_on_the_results": {"notes": ["ε∞ is 17.27 and ε₀ is 21.3, and 1/ε∞ − 1/ε₀, as a mean over directions, is 0.0110. The longitudinal polar modes that screen most lie between 19 and 26 meV.", "Electrons, at X: the conductivity mass is 0.53, and α uses ⟨√m⟩² = 0.61. Summed over the polar modes, α is 0.20, and with a mean phonon of 24 meV the length √(ħ/2mω) is 16.0 Å. The polaron is bound by 5.0 meV, and its mass is 0.55. With the band's anisotropy, the coupling adds to the polaron's mass, to first order, as α = 0.24 would in a round band. By direction and band, the masses run from about 0.37 to 2.3 or more, so one mass stands for them only roughly.", "Holes, at Γ: the conductivity mass is 0.63, and α uses ⟨√m⟩² = 0.82, over 3 bands. Summed over the polar modes, α is 0.24, and with a mean phonon of 24 meV the length √(ħ/2mω) is 13.8 Å. The polaron is bound by 5.8 meV, and its mass is 0.66. By direction and band, the masses run from about 0.19 to 4.9 or more, so one mass stands for them only roughly.", "Each band within 0.12 eV of an edge is calculated out to 0.4 Å⁻¹ from it, and interpolated smoothly between the calculated directions. The conductivity mass is from the carriers' mean squared speed in those bands, by Boltzmann's weights. Their kT is set to two fifths of the phonons' energy, so that a parabolic band's current would be carried at that energy.", "For the coupling and the range of masses, a band is taken as a parabola in each direction, which understates α and the polaron's mass where it flattens further out. Where it doesn't reach the phonons' energy, the parabola is fitted where it comes nearest to that, and is rough. In the coupling, a split-off band counts by its Boltzmann factor at 300 K, or is left out if it's over 0.04 eV away and flat in some direction. A polaron's mass is the conductivity mass times the factor that Feynman's whole solution gives for the ellipsoid that best fits its band.", "With so narrow a calculated gap, ε∞ and a light band's mass can be far off, and the polarons' values with them."]}, "run_times": {"this_property": ["r²SCAN DFPT Γ-point phonons, permittivity and Born charges with their ground state (3 atoms, 6×6×6 k-mesh, 6×6×6 k-mesh for the field's response in a reduced basis): 62 s on 4 vCPUs (AMD EPYC).", "r²SCAN single point with band energies, 3 runs (3 atoms, 7×7×7 k-mesh): from 3 s (bands at 56 k-points) to 13 s (bands at 169 k-points) on 4 vCPUs, summing to 19 s.", "Together these used 5.4 vCPU-minutes."]}}